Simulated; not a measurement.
{"title": "Selective deposition: binding and first reactions of Hf(NEtMe)₄ [tetrakis(ethylmethylamido)hafnium] on bare NiAl(110)", "notation": "A star marks what is bound to the surface. NEtMe is ethylmethylamido.", "series": [{"series": "Selective deposition: Hf(NEtMe)₄ [tetrakis(ethylmethylamido)hafnium] on each surface", "what_changes": "the surface"}, {"series": "Selective deposition: each precursor on bare NiAl(110)", "what_changes": "the precursor"}], "method": {"slab": "The slab was cut from the bulk crystal, with 4 atomic layers. The lowest 2 are held at the bulk's places. For this record DFT relaxed all but the 32 held atoms of the slab's 64 (Al₃₂Ni₃₂), in a periodic cell of 11.43 by 9.90 Å at 125° (0.92 nm²) that is 30 Å high.", "dft": "Plane-wave PAW DFT in our DFT code, with a cutoff of 510 eV (around which the plane waves fade out), a 3×3 mesh of k-points centred on Γ, Gaussian smearing of 0.2 eV and a dipole correction. Each gas is one molecule in a box, at the same cutoff. Structures were converged on r²SCAN+rVV10's own forces, to 0.03 eV/Å unless a doubt says otherwise, by our optimiser, in which a learned potential only chooses the next point. Each energy is then a single point with a search for lower electronic states, magnetic ones included. The values in optB88-vdW, rev-vdW-DF2 and RPBE are such single points on r²SCAN+rVV10's structures, and not those methods' own minima or saddles. RPBE has no dispersion term, so can put a state that dispersion binds, as it does a large adsorbed molecule, far too high. VASP 6.6.1 repeated r²SCAN+rVV10's single points, with its own PAW datasets and a cutoff of 600 eV.", "search_for_poses": "Poses of the whole molecule were proposed by the learned potential PET-MAD-S 1.6.0 and another learned potential, from 240 starts and by brief heating. DFT relaxed 7 of the lowest. The bound state is the lowest that stayed whole, of those and of the reactions' own starts, and a lower one may exist.", "search_for_reactions": "The sorts of reaction were chosen by rule, from the molecule's groups and the face's sites. Each was searched with the potential PET-MAD (PET-MAD-S 1.6, learned from r²SCAN without spin), with D3(BJ) added, from many docked starts at a few sites of each kind and from the lowest poses, by climbing from half-made bonds and by driving them. DFT followed the likeliest paths of the likeliest sorts, going by their tops and by how firmly their products are held. A product is its own path's, and a lower one may lie at another site. A saddle has a negative curvature in DFT, and was followed down on both sides. No barrier was searched for between the gas, the bound state and a path's own start. A lower path, or another reaction altogether, may exist.", "warnings": "The optimiser's points go through the program's interface for dynamics, which can warn of a trajectory's energy whenever the search jumps to an unrelated structure. A real change of electronic state at a given structure shows against its single point, and is then listed as a doubt.", "states": "All of these are r²SCAN+rVV10's, unless a key names another method. An atom's number is its place in the cell, and a bonded neighbour is any atom within about 1.3 times the sum of the covalent radii, which at a saddle can be a mere contact. Energies count from the surface before the step, with any arriving gas far away. An imaginary wavenumber is from DFT's curvature along a direction that the optimiser's model gave, so its size is a lower limit. Where a molecule has no bound empty level, its LUMO is a state of its box. The dipole is the whole cell's, and is positive where its positive end is on top. Lists of vibrations hold the other atoms still, and so can give a smaller imaginary one. Positions are those of the molecule and the atoms that hold it, with the vacuum along +z."}, "known_errors": ["This method's transition states missed our check against measurements: r²SCAN+rVV10 put 18 of 19, mostly of small molecules on silicon and metals, lower against the gas than experiments do, and was off by 0.38 eV on average (76% of their mean size, or 3.7 decades in a rate at 250 °C), and rev-vdW-DF2 by 0.30 eV (59%). A second check judged r²SCAN+rVV10's mean errors by pass marks that we fixed beforehand. Its measurements are mostly of small molecules, and its desorptions mostly of weakly bound ones, near 200 K. The 55 free-energy barriers to desorption from metals were 22% off, mostly too high, which passes, but is no better than guessing one value for all (rev-vdW-DF2 was 30% off, mostly too low, and misses). Without Au and Ag r²SCAN+rVV10's error is 32%, which would miss. The 31 on bare oxides and graphite were 18% off, which passes (rev-vdW-DF2 was 29% off, and misses). The 20 prefactors of desorption were 1.5 decades off, mostly too high, which only just passes, but is no better than guessing one value for all. The 16 free-energy barriers to a first reaction on metals were 26% off, mostly too low, which misses (rev-vdW-DF2 was 26% off, mostly too low, and misses). The 14 free-energy barriers to a layer's decomposition on metals were 51% off, mostly too high, which misses, and is no better than guessing one value for all (rev-vdW-DF2 was 50% off, and misses). The worst was four times too high, in a perfect layer that left its fragments no free site, and 3 more layers gave no value. The 10 chances that a precursor reacts at a collision were 4.2 decades off, too high in 8, which misses, and is no better than guessing one value for all (rev-vdW-DF2 was 4.0 decades off, too high in 8, and misses). About half of those references are our estimates from the dose that saturates a face, whereas the calculation is for its best site. The 12 chances that H₂ or CH₄ reacts at a collision with a metal were 1.6 decades off, too high in 12, which passes (rev-vdW-DF2 was 1.0 decades off, too high in 10, and passes). The 43 full layers' densities were 27% off, which misses. On metals the outcome was right for 42 of 43 molecules that react on heating, and 18 of 27 that leave whole, which misses. Another 5 of its slowest cases hadn't ended. No rate was checked for a precursor of Mo, Ru or Hf, on a native oxide, or for any precursor on a layer.", "In r²SCAN+rVV10, 39 bound states moved by 0.02 eV on average (1% of the binding), and by 0.2 eV at most. The tops of 34 fastest reactions moved by 0.11 eV (11% of the barrier): four were lower by 0.1 to 0.5 eV, and three were higher, the worst by 0.8 and 1.2 eV. Once a slower reaction's top fell by 0.5 eV, which made it the fastest. Both searches share their potentials and their rules for sites, so they can miss the same path.", "Outside the rates, energies are electronic ones, extrapolated to no smearing, with no zero-point, thermal or entropy terms and no spin–orbit coupling. They hold for this slab and coverage, and the slab's size wasn't varied for this case.", "The face is one ideal slab, without steps, defects or impurities other than any that its description names, and it carries one such molecule in each cell.", "These are calculated steps on ideal slabs, and no forecast of whether or where a film grows, even where the methods agree. A rule that we built on such steps called 22 of 50 published cases of selective deposition rightly (44%), where always saying “no selectivity” gets 25."], "doubts": ["Some of these results are doubtful; see the notes after them."], "binding": {"value": {"quantity": "adsorption energy, which is negative where it binds. With its sign turned it's the barrier to desorption, if none lies in the way of adsorption", "eV": {"r²SCAN+rVV10": -2.2, "optB88-vdW": -2.27, "rev-vdW-DF2": -1.97, "RPBE": 1.08, "r²SCAN+rVV10 in VASP": -2.24}, "agreement": "The slab's 3 methods with dispersion agree on the sign, and span 0.30 eV, or 14% of r²SCAN+rVV10's value. RPBE, without dispersion, has the opposite sign to r²SCAN+rVV10."}, "relaxed_poses_above_the_lowest_in_r²SCAN+rVV10_eV": "0.00, 0.01, 0.51, 0.53, 0.54, 0.72, 0.77. These are the relaxations' own energies, before any search for a lower magnetic state.", "held_by": "2 bonds between its N and the face's Al, 2 bonds between its Hf and the face's Al and 2 bonds between its Hf and the face's Ni", "shortest_distances_Å": {"its N to the face's Al": 2.02, "its Hf to the face's Al": 3.13, "its Hf to the face's Ni": 3.1}, "its_most_stretched_bond": "Hf–N, by 12%", "states": {"the surface alone": {"bonded_neighbours_Å": {"Al57": "Ni54 2.48, Ni51 2.48, Ni49 2.48, Ni52 2.48, Ni38 2.56, Ni36 2.56, Al59 2.86, Al63 2.86, Al41 2.91, Al44 2.91", "Al60": "Ni54 2.48, Ni55 2.48, Ni53 2.48, Ni52 2.48, Ni39 2.56, Ni37 2.56, Al58 2.86, Al62 2.86, Al45 2.91, Al44 2.91"}, "bader_charges_e": {"Al57": 1.51, "Al60": 1.51}, "work_function_eV": 4.87, "dipole_e_Å": 0.08}, "the free molecule": {"bonded_neighbours_Å": {"Hf65": "N80 2.03, N68 2.04, N104 2.05, N92 2.05", "N92": "C93 1.45, C91 1.45, Hf65 2.05", "N104": "C103 1.45, C105 1.45, Hf65 2.05"}, "bader_charges_e": {"Hf65": 2.41, "N92": -1.27, "N104": -1.27}, "homo_lumo_gap_eV": {"r²SCAN+rVV10": 4.32}}, "the bound molecule": {"bonded_neighbours_Å": {"Al57": "N104 2.02, Ni51 2.52, Ni52 2.52, Ni54 2.52, Ni49 2.53, Ni38 2.78, Ni36 2.80, Al59 2.87, Al63 2.89, Al41 3.15, Hf65 3.15", "Al60": "N92 2.05, Ni52 2.51, Ni53 2.51, Ni54 2.52, Ni55 2.53, Ni37 2.78, Ni39 2.79, Al58 2.88, Al62 2.90, Al45 3.14, Hf65 3.13", "Hf65": "N68 2.03, N80 2.04, N92 2.29, N104 2.30, Ni52 3.10, Ni54 3.13, Al60 3.13, Al57 3.15", "N92": "C93 1.47, C91 1.49, Al60 2.05, Hf65 2.29", "N104": "C105 1.47, C103 1.49, Al57 2.02, Hf65 2.30"}, "bader_charges_e": {"Al57": 1.87, "Al60": 1.86, "Hf65": 2.33, "N92": -1.42, "N104": -1.43, "sum over the atoms from the gas": -0.49}, "work_function_eV": 3.3, "dipole_e_Å": 0.88}}, "vibrations": {"method": "r²SCAN+rVV10, harmonic, with imaginary wavenumbers written as negative", "moving_atoms": "C12H32HfN4", "zero_point_energy_less_the_reactants_eV": 0.11, "wavenumbers_per_cm": [3122, 3112, 3103, 3100, 3096, 3094, 3092, 3089, 3086, 3073, 3071, 3057, 3038, 3036, 3035, 3030, 3029, 3028, 3024, 3017, 3015, 2990, 2983, 2981, 2943, 2942, 2934, 2931, 2890, 2888, 2858, 2789, 1509, 1508, 1505, 1501, 1499, 1493, 1492, 1486, 1483, 1481, 1476, 1472, 1472, 1468, 1468, 1458, 1455, 1451, 1448, 1444, 1441, 1436, 1429, 1423, 1389, 1383, 1380, 1377, 1374, 1371, 1368, 1366, 1331, 1331, 1321, 1319, 1226, 1220, 1197, 1192, 1153, 1147, 1132, 1130, 1126, 1124, 1123, 1122, 1096, 1094, 1092, 1086, 1063, 1058, 1049, 1048, 996, 984, 975, 969, 886, 871, 834, 822, 804, 801, 796, 791, 585, 575, 538, 532, 443, 439, 430, 420, 411, 399, 375, 350, 329, 319, 295, 288, 285, 277, 273, 255, 246, 239, 237, 224, 220, 209, 203, 199, 195, 183, 179, 174, 151, 143, 137, 127, 104, 101, 99, 83, 72, 63, 55, 53, 45, 33, 26]}, "positions_Å": "Al57 4.30 6.00 12.47; Al60 4.27 10.16 12.47; Hf65 4.28 8.10 14.82; C66 8.20 7.16 16.48; C67 7.37 8.03 15.54; N68 5.98 8.22 15.92; C69 5.87 8.89 17.21; H70 8.31 7.61 17.47; H71 7.74 6.17 16.60; H72 9.20 7.03 16.06; H73 7.41 7.63 14.53; H74 7.86 9.02 15.47; H75 4.87 9.28 17.37; H76 6.10 8.22 18.05; H77 6.56 9.74 17.26; C78 0.35 8.96 16.28; C79 1.32 7.98 15.62; N80 2.70 8.01 16.12; C81 2.74 7.81 17.56; H82 0.13 8.68 17.31; H83 -0.59 8.96 15.72; H84 0.74 9.98 16.29; H85 0.91 6.96 15.74; H86 1.33 8.16 14.54; H87 2.44 8.71 18.11; H88 3.74 7.53 17.89; H89 2.06 7.00 17.86; C90 5.08 12.03 16.24; C91 5.30 11.24 14.95; N92 4.18 10.37 14.50; C93 2.90 10.95 14.91; H94 4.82 11.41 17.09; H95 4.30 12.78 16.12; H96 6.00 12.56 16.47; H97 5.51 11.99 14.16; H98 6.20 10.63 15.02; H99 2.07 10.35 14.53; H100 2.76 11.97 14.52; H101 2.80 10.97 16.00; C102 3.33 4.59 16.45; C103 3.24 5.02 14.99; N104 4.38 5.83 14.49; C105 5.63 5.20 14.95; H106 2.37 4.16 16.75; H107 3.56 5.42 17.11; H108 4.08 3.82 16.59; H109 2.32 5.59 14.82; H110 3.15 4.11 14.37; H111 5.68 4.15 14.63; H112 5.72 5.25 16.04; H113 6.50 5.71 14.53"}, "reactions": [{"sort": "scission of one of its C–H bonds", "equation": "Hf(NEtMe)₄ → C₁₂H₃₁HfN₄* + H*, by C–H scission", "reacting_bonds": {"where_the_path's_search_began": "at a C bonded to one C, two H and one N, with the molecule's H brought to a Ni atom bonded to six Al and four Ni, and its C to an Al atom bonded to six Ni", "bonds_to_break": ["C91–H97"], "pairs_that_the_search_drew_together": ["H97–Ni55", "C91–Al60"]}, "outcome": "One saddle was found on the path.", "doubts": ["Some of these results are doubtful; see the notes after them."], "values": [{"quantity": "barrier, from the bound molecule to the highest saddle", "eV": {"r²SCAN+rVV10": 0.82, "optB88-vdW": 0.92, "rev-vdW-DF2": 0.85, "RPBE": 0.96, "r²SCAN+rVV10 in VASP": 0.83}, "agreement": "The slab's 3 methods with dispersion span 0.10 eV, or 12% of r²SCAN+rVV10's value."}, {"quantity": "energy of the highest saddle, from the reactants apart", "eV": {"r²SCAN+rVV10": -1.37, "optB88-vdW": -1.35, "rev-vdW-DF2": -1.12, "RPBE": 2.05, "r²SCAN+rVV10 in VASP": -1.41}, "agreement": "The slab's 3 methods with dispersion agree on the sign, and span 0.25 eV, or 18% of r²SCAN+rVV10's value. RPBE, without dispersion, has the opposite sign to r²SCAN+rVV10."}, {"quantity": "reaction energy with all the products on the surface, from the reactants apart", "eV": {"r²SCAN+rVV10": -1.77, "optB88-vdW": -1.66, "rev-vdW-DF2": -1.43, "RPBE": 1.64, "r²SCAN+rVV10 in VASP": -1.8}, "agreement": "The slab's 3 methods with dispersion agree on the sign, and span 0.34 eV, or 19% of r²SCAN+rVV10's value. RPBE, without dispersion, has the opposite sign to r²SCAN+rVV10."}], "states": [{"state": "the path's start", "is": "a minimum", "energy_eV": -2.2, "lengths_Å": {"C91–H97": 1.11, "H97–Ni55": 2.26, "C91–Al60": 2.9}, "bonded_neighbours_Å": {"Ni55": "Al47 2.36, Al45 2.37, Al63 2.47, Al61 2.49, Al62 2.50, Al60 2.53, Ni39 2.76, Ni34 2.78", "Al60": "N92 2.05, Ni52 2.51, Ni53 2.52, Ni54 2.52, Ni55 2.53, Ni37 2.78, Ni39 2.79, Al58 2.88, Al62 2.90, Al45 3.14, Hf65 3.13", "C91": "H98 1.09, H97 1.11, N92 1.49, C90 1.52", "H97": "C91 1.11"}, "bader_charges_e": {"Ni55": -1.78, "Al60": 1.86, "C91": 0.33, "H97": -0.02, "sum over the atoms from the gas": -0.49}, "work_function_eV": 3.3, "dipole_e_Å": 0.88, "other_bonds_since_the_reactants": "Ni52–Hf65, Ni54–Hf65, Al57–Hf65, Al57–N104, Al60–Hf65 and Al60–N92 formed"}, {"state": "the saddle", "is": "a saddle", "energy_eV": -1.37, "lengths_Å": {"C91–H97": 1.67, "H97–Ni55": 1.55, "C91–Al60": 3.18}, "imaginary_wavenumber_per_cm": 325, "bonded_neighbours_Å": {"Ni55": "H97 1.55, Al45 2.43, Al47 2.43, Al60 2.48, Al61 2.48, Al63 2.49, Al62 2.51, Ni34 2.78", "Al60": "Ni52 2.45, Ni54 2.45, Ni55 2.48, Ni53 2.49, Ni39 2.54, Ni37 2.54, Al58 2.83, Al62 2.89, Al45 2.89, Al44 2.94, Hf65 3.26", "C91": "H98 1.09, N92 1.32, C90 1.49", "H97": "Ni55 1.55"}, "bader_charges_e": {"Ni55": -1.62, "Al60": 1.68, "C91": 0.6, "H97": -0.2, "sum over the atoms from the gas": -0.14}, "work_function_eV": 3.25, "dipole_e_Å": 0.91, "other_bonds_since_the_reactants": "Ni52–Hf65, Ni54–Hf65, Al57–Hf65, Al57–N104 and Al60–Hf65 formed"}, {"state": "the path's end", "is": "a minimum", "energy_eV": -1.77, "lengths_Å": {"C91–H97": 3.18, "H97–Ni55": 1.65, "C91–Al60": 3.4}, "bonded_neighbours_Å": {"Ni55": "H97 1.65, Al47 2.40, Al45 2.43, Al63 2.49, Al61 2.50, Al60 2.50, Al62 2.52, Ni49 2.69, Ni34 2.78", "Al60": "Ni52 2.45, Ni53 2.46, Ni54 2.47, Ni55 2.50, Ni37 2.53, Ni39 2.53, Al58 2.84, Al62 2.84, Al45 2.87, Al44 2.92, Hf65 3.31", "C91": "H98 1.09, N92 1.28, C90 1.48", "H97": "Ni55 1.65, Ni49 1.71, Al62 1.96"}, "bader_charges_e": {"Ni55": -1.5, "Al60": 1.61, "C91": 0.73, "H97": -0.48, "sum over the atoms from the gas": -0.26}, "work_function_eV": 3.03, "dipole_e_Å": 1.02, "other_bonds_since_the_reactants": "Ni49–H97, Ni52–Hf65, Ni54–Hf65, Al57–Hf65, Al57–N104, Al60–Hf65 and Al62–H97 formed"}], "vibrations_at_its_top": {"method": "r²SCAN+rVV10, harmonic, with imaginary wavenumbers written as negative", "moving_atoms": "C12H32HfN4", "zero_point_energy_less_the_reactants_eV": -0.09, "wavenumbers_per_cm": [3144, 3131, 3117, 3114, 3095, 3093, 3090, 3088, 3086, 3074, 3073, 3070, 3061, 3038, 3029, 3028, 3023, 3021, 3015, 3014, 3004, 2988, 2982, 2978, 2945, 2936, 2935, 2917, 2906, 2865, 2758, 1591, 1508, 1504, 1502, 1499, 1495, 1485, 1484, 1480, 1477, 1474, 1473, 1470, 1469, 1467, 1457, 1455, 1452, 1448, 1440, 1438, 1436, 1428, 1422, 1402, 1386, 1379, 1377, 1373, 1370, 1367, 1365, 1333, 1326, 1326, 1312, 1225, 1222, 1193, 1179, 1153, 1147, 1132, 1129, 1124, 1120, 1110, 1097, 1093, 1093, 1091, 1060, 1058, 1051, 1010, 991, 981, 979, 974, 916, 884, 879, 826, 795, 792, 789, 748, 664, 609, 576, 571, 535, 515, 428, 413, 408, 397, 386, 361, 350, 341, 316, 296, 289, 279, 277, 273, 255, 244, 238, 228, 220, 215, 202, 199, 188, 185, 176, 170, 166, 157, 145, 136, 126, 123, 117, 98, 89, 78, 74, 62, 58, 49, 40, 25, -311]}, "positions_Å": {"the saddle": "Ni55 0.00 4.07 12.00; Al57 -1.40 -2.05 12.45; Al60 -1.45 2.07 12.14; Hf65 -1.56 0.06 14.71; C66 2.32 -0.77 16.59; C67 1.52 0.08 15.61; N68 0.10 0.22 15.91; C69 -0.10 0.88 17.19; H70 2.37 -0.32 17.58; H71 1.90 -1.78 16.68; H72 3.35 -0.87 16.22; H73 1.62 -0.33 14.60; H74 1.98 1.08 15.56; H75 -1.13 1.20 17.32; H76 0.15 0.24 18.05; H77 0.53 1.78 17.27; C78 -5.43 0.96 16.58; C79 -4.63 0.11 15.59; N80 -3.22 -0.07 15.89; C81 -3.03 -0.64 17.22; H82 -5.52 0.47 17.55; H83 -6.43 1.11 16.18; H84 -4.96 1.93 16.73; H85 -5.12 -0.88 15.52; H86 -4.72 0.53 14.58; H87 -3.26 0.07 18.02; H88 -2.00 -0.98 17.36; H89 -3.69 -1.51 17.36; C90 -0.51 4.44 15.66; C91 -0.54 3.09 15.01; N92 -1.64 2.36 14.90; C93 -2.89 3.07 15.15; H94 -0.73 4.33 16.73; H95 -1.25 5.12 15.23; H96 0.47 4.89 15.55; H97 -0.15 3.60 13.47; H98 0.39 2.53 14.99; H99 -3.73 2.42 14.91; H100 -2.97 3.96 14.52; H101 -2.96 3.37 16.20; C102 -2.38 -3.83 16.22; C103 -2.52 -3.05 14.92; N104 -1.37 -2.20 14.50; C105 -0.11 -2.80 14.97; H106 -3.34 -4.30 16.45; H107 -2.10 -3.20 17.07; H108 -1.64 -4.63 16.13; H109 -3.40 -2.40 14.96; H110 -2.73 -3.80 14.13; H111 0.01 -3.83 14.61; H112 -0.06 -2.80 16.07; H113 0.74 -2.23 14.61", "the path's end": "Ni49 2.76 4.02 11.95; Ni55 0.07 4.06 11.96; Al57 -1.43 -2.10 12.46; Al60 -1.43 2.06 12.11; Al62 1.41 1.93 12.08; Hf65 -1.63 0.02 14.70; C66 2.29 -0.73 16.53; C67 1.44 0.11 15.58; N68 0.02 0.22 15.92; C69 -0.15 0.83 17.23; H70 2.39 -0.26 17.51; H71 1.87 -1.73 16.66; H72 3.30 -0.83 16.11; H73 1.53 -0.28 14.57; H74 1.89 1.12 15.53; H75 -1.18 1.12 17.41; H76 0.15 0.15 18.05; H77 0.47 1.74 17.33; C78 -5.55 0.91 16.52; C79 -4.72 0.09 15.53; N80 -3.31 -0.07 15.86; C81 -3.15 -0.61 17.20; H82 -5.70 0.39 17.46; H83 -6.54 1.09 16.09; H84 -5.09 1.87 16.73; H85 -5.19 -0.90 15.43; H86 -4.80 0.54 14.53; H87 -3.40 0.13 17.98; H88 -2.12 -0.92 17.37; H89 -3.79 -1.48 17.35; C90 -0.63 4.49 15.76; C91 -0.66 3.09 15.26; N92 -1.73 2.40 15.06; C93 -3.00 3.09 15.29; H94 -1.13 4.57 16.73; H95 -1.16 5.16 15.07; H96 0.40 4.84 15.86; H97 1.38 3.71 12.90; H98 0.28 2.58 15.08; H99 -3.82 2.45 14.98; H100 -3.05 4.02 14.72; H101 -3.11 3.31 16.36; C102 -2.34 -3.75 16.37; C103 -2.50 -3.09 15.01; N104 -1.39 -2.21 14.55; C105 -0.11 -2.79 14.99; H106 -3.28 -4.24 16.63; H107 -2.10 -3.05 17.17; H108 -1.57 -4.53 16.35; H109 -3.42 -2.50 14.97; H110 -2.62 -3.91 14.28; H111 0.00 -3.82 14.64; H112 -0.03 -2.76 16.08; H113 0.73 -2.22 14.59"}, "notes_on_the_results": {"doubts": ["In the saddle the molecule comes within 2.1 Å of its periodic image, so the values are those of a crowded layer."]}}, {"sort": "scission of its Hf–NEtMe bond", "equation": "Hf(NEtMe)₄ → Hf(NEtMe)₃* + NEtMe*", "reacting_bonds": {"where_the_path's_search_began": "with the molecule's Hf brought to an Al atom bonded to six Ni, and its N to an Al atom bonded to six Ni", "bonds_to_break": ["Hf65–N104"], "pairs_that_the_search_drew_together": ["Hf65–Al60", "N104–Al57"]}, "outcome": "One saddle was found on the path.", "doubts": ["Some of these results are doubtful; see the notes after them."], "values": [{"quantity": "barrier, from the bound molecule to the highest saddle", "eV": {"r²SCAN+rVV10": 0.54, "optB88-vdW": 0.62, "rev-vdW-DF2": 0.58, "RPBE": 0.73, "r²SCAN+rVV10 in VASP": 0.54}, "agreement": "The slab's 3 methods with dispersion span 0.08 eV, or 15% of r²SCAN+rVV10's value."}, {"quantity": "energy of the highest saddle, from the reactants apart", "eV": {"r²SCAN+rVV10": -1.66, "optB88-vdW": -1.65, "rev-vdW-DF2": -1.39, "RPBE": 1.82, "r²SCAN+rVV10 in VASP": -1.7}, "agreement": "The slab's 3 methods with dispersion agree on the sign, and span 0.27 eV, or 16% of r²SCAN+rVV10's value. RPBE, without dispersion, has the opposite sign to r²SCAN+rVV10."}, {"quantity": "reaction energy with all the products on the surface, from the reactants apart", "eV": {"r²SCAN+rVV10": -1.89, "optB88-vdW": -1.79, "rev-vdW-DF2": -1.57, "RPBE": 1.62, "r²SCAN+rVV10 in VASP": -1.92}, "agreement": "The slab's 3 methods with dispersion agree on the sign, and span 0.32 eV, or 17% of r²SCAN+rVV10's value. RPBE, without dispersion, has the opposite sign to r²SCAN+rVV10."}], "states": [{"state": "the saddle", "is": "a saddle", "energy_eV": -1.66, "lengths_Å": {"Hf65–N104": 3.02, "Hf65–Al60": 3.03, "N104–Al57": 1.94}, "imaginary_wavenumber_per_cm": 124, "bonded_neighbours_Å": {"Al57": "N104 1.94, Ni51 2.47, Ni54 2.47, Ni52 2.49, Ni49 2.59, Ni38 2.65, Ni36 2.71, Al59 2.88, Al63 2.91, Al41 3.06, Al44 3.11, Hf65 3.15", "Al60": "N92 2.19, Ni53 2.47, Ni55 2.49, Ni52 2.52, Ni54 2.53, Ni39 2.73, Ni37 2.75, Al62 2.86, Al58 2.87, Al45 3.07, Al44 3.16, Hf65 3.03", "Hf65": "N68 2.03, N80 2.05, N92 2.15, Ni54 2.77, Ni52 3.15, Al60 3.03, Al57 3.15", "N104": "C105 1.46, C103 1.48, Al57 1.94"}, "bader_charges_e": {"Al57": 1.9, "Al60": 1.81, "Hf65": 2.24, "N104": -1.39, "sum over the atoms from the gas": -0.47}, "work_function_eV": 3.21, "dipole_e_Å": 0.93, "other_bonds_since_the_reactants": "Ni52–Hf65, Ni54–Hf65 and Al60–N92 formed"}, {"state": "the path's end", "is": "a minimum", "energy_eV": -1.89, "lengths_Å": {"Hf65–N104": 3.69, "Hf65–Al60": 3.1, "N104–Al57": 1.98}, "bonded_neighbours_Å": {"Al57": "N104 1.98, Ni54 2.44, Ni52 2.48, Ni51 2.50, Ni38 2.61, Ni49 2.64, Ni36 2.66, Al59 2.89, Al63 2.90, Al41 3.03, Al44 3.05, Hf65 3.42", "Al60": "Ni53 2.45, Ni55 2.47, Ni52 2.49, Ni54 2.50, Ni39 2.59, Ni37 2.61, Al62 2.81, Al58 2.85, Al45 2.95, Al44 3.00, Hf65 3.10", "Hf65": "N68 2.03, N80 2.05, N92 2.06, Ni54 2.74, Al60 3.10, Al57 3.42", "N104": "C105 1.46, C103 1.48, Al57 1.98, Ni51 2.04"}, "bader_charges_e": {"Al57": 1.83, "Al60": 1.63, "Hf65": 2.23, "N104": -1.34, "sum over the atoms from the gas": -0.32}, "work_function_eV": 3.27, "dipole_e_Å": 0.9, "other_bonds_since_the_reactants": "Ni51–N104, Ni54–Hf65 and Al57–Hf65 formed"}], "notes_on_the_results": {"doubts": ["In the saddle the molecule comes within 2.1 Å of its periodic image, so the values are those of a crowded layer."]}}], "rates": {"about": "Rates are by transition-state theory, from each named method's energies on r²SCAN+rVV10's structures, with a value for each temperature. The spread is the range of the methods' logarithms. rev-vdW-DF2 and optB88-vdW are close kin, so their agreement shows little. Gases are ideal, with their translation, rigid rotation, symmetry number and spin. Calculated vibrations are r²SCAN+rVV10's harmonic ones, of the whole molecule and of the surface's light atoms that it engages. A small imaginary one counts as real, and any under 50 cm⁻¹ is raised to that. Estimated vibrations come from a rule of ours, which turns a gas's rigid motions into soft vibrations and is fitted to calculated ones, so their prefactors are only typical ones. On 919 calculated states, most of them outside that fit, it misses the free energy's thermal part by 12% on average (about 13-fold in a rate at 280 °C), and by far more with bulky ligands, so it's shifted to match a like calculated state where there is one. Every site is taken to cover 0.2 nm², to match the calculated one, to ignore its neighbours and to trap each molecule that strikes it while it's empty. Desorption follows from that by detailed balance. “At once” marks a constant over kT/h, about 10¹³ s⁻¹, where this theory fails and no spread is given. A reaction's rate is how fast an unreacted site is converted for good, if that were its only reaction. A product can fall back until its by-product leaves, or until a further step uses it up, which is assumed to take a second. Only the time that a site spends unreacted is counted, so a rate can exceed that step's. An H atom that splits off an arriving molecule on a metal is assumed not to return. The rate includes the wait for a molecule, so it can't exceed the collisions, and methods that all reach that limit may still differ on the barrier. Tunnelling, other conformers and a weakly bound molecule's free gliding are left out, so the spread isn't the whole error. These are single steps on an ideal face, and not rates of growth.", "celsius": [150, 250, 350, 450], "gas_pressure_Pa": 10, "log10_collisions_with_a_site_per_second": [4.1, 4.1, 4.0, 4.0], "the_whole_molecule": {"vibrations": "calculated", "entropy_of_adsorption_J_per_mol_K_at_250_C_and_1_bar": -296, "desorption": {"log10_prefactor_per_second_at_250_C": 23.3, "arrhenius_activation_energy_eV_at_250_C": {"r²SCAN+rVV10": 2.08, "rev-vdW-DF2": 1.85, "optB88-vdW": 2.15}, "log10_rate_constant_per_second": {"r²SCAN+rVV10": [-1.5, 3.3, 6.5, 8.8], "rev-vdW-DF2": [1.2, 5.5, 8.3, 10.3], "optB88-vdW": [-2.4, 2.6, 5.9, 8.3], "spread": [3.6, 2.9, 2.4, 2.0]}}, "log10_share_of_sites_taken_if_it_did_not_react": {"r²SCAN+rVV10": [0.0, -0.1, -2.5, -4.8], "rev-vdW-DF2": [0.0, -1.4, -4.3, -6.4], "optB88-vdW": [0.0, 0.0, -1.9, -4.3], "spread": [0.0, 1.4, 2.4, 2.1]}}, "reactions": [{"equation": "Hf(NEtMe)₄ → C₁₂H₃₁HfN₄* + H*, by C–H scission", "note": "By r²SCAN+rVV10 at 150 °C its H could return within a second, so its rate holds only if that H is carried off.", "vibrations": "calculated and estimated", "over_its_transition_state_from_the_bound_molecule": {"log10_prefactor_per_second_at_250_C": 13.4, "arrhenius_activation_energy_eV_at_250_C": {"r²SCAN+rVV10": 0.68, "rev-vdW-DF2": 0.7, "optB88-vdW": 0.78}, "log10_rate_constant_per_second": {"r²SCAN+rVV10": [5.4, 6.9, 7.9, 8.7], "rev-vdW-DF2": [5.0, 6.6, 7.7, 8.5], "optB88-vdW": [4.2, 5.9, 7.1, 8.0], "spread": [1.2, 1.0, 0.8, 0.7]}}, "log10_reverse_rate_constant_per_second": {"r²SCAN+rVV10": [9.0, 9.7, 10.2, 10.6], "rev-vdW-DF2": [10.0, 10.5, 10.9, 11.1], "optB88-vdW": [10.0, 10.5, 10.9, 11.1], "spread": [1.0, 0.8, 0.7, 0.5]}, "log10_chance_that_a_colliding_molecule_reacts_before_it_leaves": {"r²SCAN+rVV10": [0.0, 0.0, 0.0, -0.3], "rev-vdW-DF2": [0.0, 0.0, -0.7, -1.8], "optB88-vdW": [0.0, 0.0, 0.0, -0.4], "spread": [0.0, 0.0, 0.7, 1.5]}, "log10_rate_per_site_per_second_if_it_were_the_only_reaction": {"r²SCAN+rVV10": [4.1, 4.1, 4.0, 3.7], "rev-vdW-DF2": [4.1, 4.0, 3.3, 2.2], "optB88-vdW": [3.8, 4.0, 4.0, 3.5], "spread": [0.3, 0.1, 0.7, 1.5]}}, {"equation": "Hf(NEtMe)₄ → Hf(NEtMe)₃* + NEtMe*", "note": "By r²SCAN+rVV10 at 150 °C its product mostly falls back, so its rate rests on the assumed further step, and would be higher if that is quicker, as when its parts move apart on the metal or one of them desorbs.", "vibrations": "calculated", "over_its_transition_state_from_the_bound_molecule": {"log10_prefactor_per_second_at_250_C": 12.9, "log10_rate_constant_per_second": {"r²SCAN+rVV10": [6.6, 7.8, 8.7, 9.2], "rev-vdW-DF2": [6.2, 7.5, 8.3, 9.0], "optB88-vdW": [5.7, 7.1, 8.0, 8.7], "spread": [0.9, 0.7, 0.7, 0.5]}}, "log10_rate_per_site_per_second_if_it_were_the_only_reaction": {"r²SCAN+rVV10": [-2.7, -2.1, -4.1, -6.1], "rev-vdW-DF2": [-3.8, -4.4, -6.7, -8.3], "optB88-vdW": [-4.8, -3.7, -4.9, -6.8], "spread": [2.1, 2.3, 2.6, 2.2]}}]}, "notes_on_the_results": {"doubts": ["The bound molecule comes within 2.1 Å of its periodic image, so its energy includes that contact."]}, "run_times": ["relaxations with a learned potential, and not DFT, 2 runs (113 atoms): 2 to 65 s each on one shared H100.", "anneals by molecular dynamics, and relaxations with a learned potential, and not DFT, 3 runs (113 atoms): 54 to 59 s each on one shared H100.", "search for poses with the learned potential PET-MAD-S 1.6.0 and D3 (113 atoms): 2,554 s on 16 vCPUs (AMD EPYC).", "r²SCAN+rVV10 relaxation in our DFT code, with the learned potential PET-MAD choosing the steps, 10 runs (64 to 113 atoms): 77 to 834 s each on 16 vCPUs (AMD EPYC, Intel Xeon).", "r²SCAN+rVV10 single point in our DFT code, with a search for lower electronic states, 10 runs (64 to 113 atoms): 449 to 1,940 s each on 16 vCPUs (AMD EPYC, Intel Xeon).", "r²SCAN+rVV10 relaxation of a molecule in our DFT code, with the learned potential PET-MAD choosing the steps (49 atoms): 45 s on 16 vCPUs (AMD EPYC).", "r²SCAN+rVV10 single point of a molecule in our DFT code, with a search for lower electronic states (49 atoms): 56 s on 16 vCPUs (AMD EPYC).", "search for the step's paths with the learned potential PET-MAD and D3(BJ), 2 runs (113 atoms): 4,140 to 4,291 s each on 16 vCPUs (AMD EPYC).", "r²SCAN+rVV10 search for saddles and their ends in our DFT code, with the learned potential PET-MAD choosing the steps, 2 runs (113 atoms): 1,605 to 4,858 s each on 32 vCPUs (Intel Xeon).", "rev-vdW-DF2 single point of a molecule in our DFT code, with a search for lower electronic states (49 atoms): 45 s on 16 vCPUs (AMD EPYC).", "optB88-vdW single point of a molecule in our DFT code, with a search for lower electronic states (49 atoms): 45 s on 16 vCPUs (AMD EPYC).", "RPBE single point of a molecule in our DFT code, with a search for lower electronic states (49 atoms): 30 s on 16 vCPUs (AMD EPYC).", "rev-vdW-DF2 single point in our DFT code, with a search for lower electronic states, 2 runs (64 to 113 atoms): 126 to 244 s each on 16 vCPUs (AMD EPYC).", "optB88-vdW single point in our DFT code, with a search for lower electronic states, 2 runs (64 to 113 atoms): 327 to 1,337 s each on 16 vCPUs (Intel Xeon).", "RPBE single point in our DFT code, with a search for lower electronic states, 2 runs (64 to 113 atoms): 273 to 620 s each on 16 vCPUs (AMD EPYC, Intel Xeon).", "rev-vdW-DF2 single points on 3 structures in our DFT code, with a search for lower electronic states, 2 runs (113 atoms): 522 to 966 s each on 16 vCPUs (AMD EPYC).", "optB88-vdW single points on 3 structures in our DFT code, with a search for lower electronic states, 2 runs (113 atoms): 1,176 to 1,617 s each on 16 vCPUs (Intel Xeon).", "RPBE single points on 3 structures in our DFT code, with a search for lower electronic states, 2 runs (113 atoms): 689 to 1,384 s each on 16 vCPUs (AMD EPYC, Intel Xeon).", "r²SCAN+rVV10 force constants by finite differences in our DFT code, 19 runs (49 to 113 atoms): 411 to 7,862 s each on 16 vCPUs (AMD EPYC, Intel Xeon)."]}